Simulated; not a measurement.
{"formula": "WMo3S8", "space_group": "P-6m2", "property": "orbital make-up of the electronic states", "method": {"name": "r²SCAN+rVV10, with Löwdin's projections of the states", "program": "our DFT code", "known_error": "In our tests on 61 crystals, our DFT code and VASP agreed within 0.05 eV on a centre and 1 point on a share nine times in ten, but another choice of orbitals often changes a share by 10 to 60% of itself, and typically moves a centre by 0.1 eV, or by 0.3 for an early metal's d and 0.7 for a metal's p."}, "notes": ["Our DFT code projects the states on free atoms' orbitals, made orthogonal by Löwdin's method, and our own script averages over energy, so counts and shares are approximate.", "A shell's centre is the mean energy of the middle 80% of its filled states, over all its element's atoms, and its marks are the means around their 10% and 90% points. Its count includes its share of the bonds, so a formally empty shell has one too.", "Energies are from the valence-band top, and states are counted down to −17 eV. A shell may have gaps between its marks, so its centre is a mean and needn't be a level. Weight in a distant band can pull a mark far out, and the centre too.", "The shares of the highest filled and the lowest empty state are means over any states that are degenerate with them. Those within 0.3 eV can differ, since a flatter band nearby can outweigh that state.", "The rest of the states lies in shells that aren't named, such as most elements' outer s, or in no orbital, as between the atoms. Most metals' empty p shells aren't projected on, so their neighbours' counts and shares take in part of that weight.", "These states are calculated without spin–orbit coupling, which would split W 5d."], "caution": "The crystal's structure or ground state is in some doubt; see the notes after the results.", "values": {"filled_shells": {"W 5d": {"electrons_per_atom": 4.9, "centre_eV": null, "lower_mark_eV": null, "upper_mark_eV": -1.2}, "Mo 4d": {"electrons_per_atom": 5.1, "centre_eV": -3.75, "lower_mark_eV": null, "upper_mark_eV": -1.3}, "S 3p": {"electrons_per_atom": 4.3, "centre_eV": -4.02, "lower_mark_eV": -6.4, "upper_mark_eV": -1.9}}, "shares_within_0.3_eV_of_the_valence_band_top_percent": {"S 3p": 36, "Mo 4d": 33, "W 5d": 25, "the rest": 7}, "shares_within_0.3_eV_of_the_conduction_band_bottom_percent": {"Mo 4d": 62, "S 3p": 29, "W 5d": 3, "the rest": 7}, "shares_of_the_highest_filled_state_percent": {"S 3p": 34, "Mo 4d": 33, "W 5d": 26, "the rest": 7}, "shares_of_the_lowest_empty_state_percent": {"Mo 4d": 49, "S 3p": 38, "W 5d": 6, "the rest": 8}}, "structure": {"cell": {"a": 3.172, "c": 24.897}, "sites": [["W", "1a", 0, 0, 0], ["Mo", "1b", 0, 0, 0.5], ["Mo", "2h", "1/3", "2/3", 0.2503], ["S", "2g", 0, 0, 0.1878], ["S", "2g", 0, 0, 0.3128], ["S", "2h", "1/3", "2/3", 0.0627], ["S", "2h", "1/3", "2/3", 0.4375]], "relaxed_in": "r²SCAN+rVV10", "starting_structure": "a calculated one from the Alexandria database"}, "ground_state": {"method": "r²SCAN+rVV10", "program": "our DFT code", "energy_above_hull_meV_per_atom": 0, "magnetic_order": "none"}, "notes_on_the_results": {"notes": ["Part of W 5d lies far down, among the s bands, which pull its lower mark down to −9.6 eV, and can pull its centre too, which comes out at −3.88 eV, so neither is given as a value.", "Part of Mo 4d lies far down, among the s bands, which pull its lower mark down to −9.0 eV, so that isn't given as a value.", "The remaining notes are on the crystal's structure and ground state.", "The crystal's relaxation began in space group P3m1 with 12 atoms in the primitive cell, and ended within 0.03 Å of the higher symmetry of space group P-6m2.", "At its size, the gap in r²SCAN+rVV10 is typically 20 to 40% too narrow, by our tests, and can be under half the real one."]}, "run_times": {"this_property": ["Our DFT code, r²SCAN+rVV10 single point with density of states (12 atoms, 243 k-points, 1,200-point k-mesh for the density of states): 17 s on 16 vCPUs (AMD EPYC)."]}}